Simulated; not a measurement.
{"formula": "Cs2Ce2CdS6", "space_group": "C2/m", "property": "relaxed structure and formation energy", "method": {"name": "r²SCAN+rVV10", "program": "dft", "known_error": "On compounds with a large volume per atom in our tests, it missed measured formation enthalpies by 0.06 eV per atom and volumes by 1.7% on average. Its competing phases and elements may have used any of our builds. Put on one zero, their energies agreed within 0.13 meV per atom in nine of ten, but about one magnetic run in fifty ended in another state."}, "notes": ["A learned potential took the relaxation's first steps, and DFT finished it. No distortion of lower symmetry was looked for, except any that an order of spins or orbitals brings, so the crystal may be unstable against one.", "The hull is built from a list of measured and predicted phases of these elements, in the same method. Most of those were relaxed by a learned potential and then loosely by DFT, which in a few left the potential's cell as it was.", "A label such as S1 counts that element's sites, in the structure's order.", "The formation energy is relative to bcc Cs, fcc Ce, hcp Cd and orthorhombic S₈.", "Our list of phases has no other structure of this formula, so none was compared.", "r²SCAN leaves the 4f electron of trivalent Ce at the Fermi level, which can make an insulator a metal. A partly filled 4f shell has several states in r²SCAN, and a calculation can end in one that is up to 0.1 eV per atom above the lowest.", "The gap in r²SCAN+rVV10 is typically 20 to 30% too narrow, by our tests."], "caution": "Some of these results are doubtful; see the notes after them.", "values": {"formation_energy_eV_per_atom": -1.668, "energy_above_hull_meV_per_atom": 60, "cohesive_energy_eV_per_atom": 4.4, "band_gap_eV": 1.38, "gap_is_direct": false, "least_direct_gap_eV": 1.41, "density_g_per_cm3": 4.12, "volume_Å3_per_atom": 31.2, "magnetic_order": "none", "dimensions_of_bonding": 3, "is_polar": false, "nearest_neighbours_Å": {"Ce–S": 2.72, "Cd–S": 2.74, "Cs–S": 3.47}, "neighbours": {"Cs": "6 S (2 at 3.47 and 4 at 3.50 Å)", "Ce": "6 S (2 at 2.72 and 4 at 2.73 Å) [CeS₆ octahedron, angles 85 to 95°]", "Cd": "6 S (2 at 2.74 and 4 at 2.81 Å) [CdS₆ octahedron, angles 85 to 95°]", "S1": "2 Ce at 2.73 Å, 1 Cd at 2.74 Å and 2 Cs at 3.50 Å", "S2": "2 Ce at 2.72 and 2.73 Å, 1 Cd at 2.81 Å and 2 Cs at 3.47 and 3.50 Å"}, "shortest_distances_of_other_pairs_Å": {"Cs–Cs": 3.92}, "lowest_mixture_of_other_formulas": [{"formula": "CsCeS2", "space_group": "P6_3/mmc", "share_of_atoms": 0.346, "formation_energy_eV_per_atom": -2.132, "structure_is_by_analogy": true}, {"formula": "CsCe2S6", "space_group": "Amm2", "share_of_atoms": 0.312, "formation_energy_eV_per_atom": -1.72, "structure_is_by_analogy": true}, {"formula": "Cs2Cd3S4", "space_group": "Ibam", "share_of_atoms": 0.273, "formation_energy_eV_per_atom": -1.071, "structure_is_by_analogy": true}, {"formula": "Ce3S5", "space_group": "Pnma", "share_of_atoms": 0.069, "formation_energy_eV_per_atom": -2.321, "structure_is_by_analogy": true}], "energy_above_that_mixture_meV_per_atom": 60}, "structure": {"cell": {"a": 6.942, "b": 12.097, "c": 8.468, "beta": 105.16}, "sites": [["Cs", "4g", 0, 0.1621, 0], ["Ce", "4h", 0, 0.3339, 0.5], ["Cd", "2c", 0, 0, 0.5], ["S", "4i", 0.2774, 0, 0.3219], ["S", "8j", 0.2279, 0.1713, 0.6805]], "relaxed_in": "r²SCAN+rVV10", "before_relaxation": {"source": "a calculated one from the Alexandria database", "space_group": "C2/m", "cell": {"a": 6.964, "b": 12.397, "c": 8.524, "beta": 104.89}, "sites": [["Cs", "4g", 0, 0.1603, 0], ["Ce", "4h", 0, 0.3343, 0.5], ["Cd", "2c", 0, 0, 0.5], ["S", "4i", 0.2737, 0, 0.3272], ["S", "8j", 0.2293, 0.1759, 0.6798]]}}, "notes_on_the_results": {"notes": ["Through its 6 S, Ce shares edges with 3 Ce and 3 Cd. Through its 6 S, Cd shares edges with 6 Ce. That count leaves out Cs.", "No moments survive from a start with parallel spins.", "The band gap is indirect, from the zone-boundary point k = (0.5, 0.5, −0.5) to the zone-boundary point k = (0, 0, 0.5). The least direct gap lies at a point near k = (0.2, 0.06, −0.13). Here k is in the reciprocal axes of the conventional cell.", "Its Ce comes out tetravalent, with no moment, which is doubtful in a compound without N, O, F or Cl: in our tests Ce was trivalent in all 30 such compounds that had a gap and a measured structure, though most of their formulas ask for that. So the real crystal, if it exists, may have moments on Ce, and then a narrower gap or none, whatever the method's usual error."]}, "run_times": {"relaxation_and_ground_state": ["The learned potential PET-MAD, first guess at the structure, which DFT may not use (11 atoms): 11 s on 4 vCPUs (AMD EPYC).", "r²SCAN+rVV10 single point (11 atoms, 30 k-points, spin-polarised): 11 s on 4 vCPUs (AMD EPYC).", "r²SCAN+rVV10 single point (11 atoms, 108 k-points): 6 s on 16 vCPUs (AMD EPYC).", "r²SCAN+rVV10 relaxation (11 atoms, 30 k-points, 5 steps): 6 s on 16 vCPUs (AMD EPYC).", "r²SCAN+rVV10 single point with band energies, 2 runs (11 atoms, 30 k-points): 5 s (bands at 65 k-points) and 10 s (bands at 77 k-points) on 16 vCPUs (AMD EPYC).", "r²SCAN+rVV10 single point with band energies (11 atoms, 30 k-points, bands at 10 k-points): 14 s on 4 vCPUs (Intel Xeon).", "Together these used 9.6 vCPU-minutes."]}}